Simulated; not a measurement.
{"material": "amorphous Hf₇₅Nb₂₅ oxide", "nominal_atomic_percent": {"Hf": 24.0, "Nb": 8.0, "O": 68.0}, "how_its_cells_were_made": "The learned potential PET-MAD-S 1.6 cooled 6 melts of about 100 atoms (starting temperature 4300 to 4500 K) at 94 to 99 K/ps, with its pressure corrected to DFT's, to 45% of their starting temperature, and then to 300 K in a few ps. VASP, in r²SCAN+rVV10 without spin, then relaxed each glass's atoms and volume at 0 K. Springs kept the hot anions from pairing. So fast a quench leaves more disorder than a real glass has, and the composition may really crystallise or unmix.", "cell": "Number 2 of 6. One cell's values scatter about the glass's.", "atoms_in_the_cell": {"Hf": 24, "Nb": 8, "O": 68}, "structure": {"method": "A learned potential's quench, last relaxed in r²SCAN+rVV10 by our DFT code.", "cubic_cell_side_angstrom": 10.668, "positions_angstrom": {"Hf": [[8.94, 7.25, 8.96], [3.99, 9.23, 2.11], [8.69, 10.45, 6.62], [0.64, 1.69, 6.04], [9.1, 1.86, 9.31], [5.19, 7.26, 9.63], [8.75, 7.8, 4.76], [0.9, 4.25, 8.15], [6.53, 2.92, 7.69], [4.29, 10.37, 8.64], [0.62, 7.45, 6.67], [8.47, 7.24, 1.41], [10.45, 4.76, 0.32], [0.47, 9.87, 2.04], [2.88, 9.81, 5.3], [9.69, 2.13, 2.94], [1.98, 1.95, 0.2], [7.12, 9.74, 10.18], [7.56, 10.14, 2.94], [2.4, 1.76, 3.18], [3.84, 2.23, 6.54], [0.76, 6.7, 2.84], [5.15, 1.55, 1.02], [1.51, 7.61, 10.23]], "Nb": [[1.03, 10.38, 8.82], [6.95, 4.49, 0.36], [3.32, 4.76, 0.69], [6.11, 6.46, 3.62], [6.15, 2.7, 3.88], [5.88, 6.04, 6.86], [9.12, 4.79, 5.54], [2.95, 5.46, 5.3]], "O": [[7.77, 9.71, 4.96], [1.95, 8.23, 1.84], [10.04, 8.26, 3.01], [2.1, 5.58, 3.74], [4.27, 5.15, 2.08], [2.59, 1.28, 5.19], [9.62, 3.15, 1.2], [4.49, 6.85, 7.71], [10.52, 6.45, 4.89], [3.35, 3.69, 5.12], [8.56, 5.5, 10.49], [4.12, 0.03, 6.69], [0.34, 8.4, 8.49], [0.69, 2.45, 4.09], [9.61, 0.98, 5.36], [5.44, 5.2, 10.29], [7.59, 4.42, 6.58], [3.98, 2.93, 0.09], [4.76, 8.64, 0.36], [2.73, 8.96, 8.97], [9.49, 6.37, 7.14], [2.26, 3.3, 1.84], [6.74, 7.22, 5.52], [5.03, 4.27, 7.12], [0.53, 6.0, 9.22], [1.46, 10.42, 6.88], [6.97, 5.8, 1.87], [7.32, 3.26, 9.52], [10.04, 7.53, 0.12], [8.22, 9.28, 1.21], [0.32, 1.28, 9.92], [9.91, 3.72, 9.13], [9.9, 8.84, 6.09], [1.6, 3.79, 10.06], [8.91, 3.49, 4.26], [5.83, 10.47, 1.98], [1.79, 5.64, 6.85], [8.13, 0.77, 10.55], [8.4, 9.2, 8.56], [9.49, 0.14, 2.76], [9.86, 5.76, 2.1], [10.18, 0.7, 7.84], [7.42, 7.99, 3.14], [7.24, 7.62, 10.4], [1.74, 10.29, 3.55], [0.83, 1.24, 1.82], [1.48, 5.79, 1.08], [0.88, 9.64, 0.02], [2.05, 2.69, 7.41], [4.31, 9.71, 4.02], [3.28, 6.46, 10.2], [6.46, 3.09, 1.53], [3.3, 0.62, 1.44], [7.79, 1.36, 7.67], [2.18, 7.91, 5.49], [4.63, 6.23, 5.09], [7.56, 1.55, 3.31], [5.86, 2.19, 5.65], [10.48, 3.61, 6.47], [4.89, 7.52, 2.81], [4.57, 2.09, 3.12], [5.54, 0.45, 10.11], [6.11, 4.51, 4.01], [2.63, 0.76, 9.32], [5.74, 9.01, 8.66], [7.01, 6.46, 8.27], [8.22, 5.91, 4.27], [4.92, 1.87, 8.17]]}}, "density": {"method": "The volume that VASP's r²SCAN+rVV10 gave after the learned potential's quench.", "known_error": "It was 4% from the measured density (root mean square) in 45 oxide glasses and dense films.", "g_per_cm3": 8.36}, "thermal_conductivity": {"method": "Calculated by the harmonic theory of Allen and Feldman, in r²SCAN+rVV10 without spin, by our plane-wave PAW DFT code. That relaxed the cell's atoms again at its volume, to 0.003 eV/Å, and found its force constants by perturbation theory, at 500 eV and Γ. They were interpolated to 4×4×4 wavevectors, with the long-ranged forces of the Born charges. A mode's diffusivity sums its couplings to the others by the heat flux, and we gave that sum's delta function a Gaussian's standard deviation of 1.1 meV, which is four spacings of the lower half of the modes. The modes have Bose–Einstein statistics, and the structure is frozen at every temperature. Anharmonicity, the long free paths of sound waves, any electrons' heat and a film's interfaces are left out.", "known_error": "It usually reads low, and it failed its check on films. For about 55 bulk oxide glasses at room temperature, it gave a median 0.8 of the measured value, and 0.65 to 1.1 for eight in ten. About a quarter of those were measured as diffusivities, which we multiplied by our own heat capacities. For 19 oxide and nitride films the median was 0.8 too, but that range was 0.5 to 1.6, and it predicted the changes between one laboratory's films no better than assuming none. In–Zn and In–Ga–Zn oxides read 0.45 to 0.75, and no oxide of Hf or Zr could be checked. Other temperatures are nearly unchecked, and the cold values can be much lower still, as Si₃N₄'s was at 100 K.", "cautions": ["Some of these results are doubtful; see the notes after them."], "at_300_k_w_per_m_k": 0.87, "along_x_y_and_z_at_300_k_w_per_m_k": [0.804, 0.893, 0.912], "by_temperature_w_per_m_k": {"100 K": 0.434, "150 K": 0.594, "200 K": 0.716, "250 K": 0.805, "300 K": 0.87, "400 K": 0.953, "500 K": 0.999, "600 K": 1.03}, "notes_on_the_results": {"cautions": ["In this cell, some interpolated modes away from Γ are imaginary, and are left out."]}}, "dielectric_response": {"method": "Perturbation theory in r²SCAN+rVV10 by our DFT code, on a shifted 2×2×2 mesh, with the ions' part from the harmonic modes at Γ. One soft mode can dominate that part in a cell.", "known_error": "These weren't themselves checked against measurements. In 356 oxide cells both constants were a median 2% above those of a method in VASP, whose static constant erred by about 25% against measured oxides. That one was 1.6 to 1.8 times too high for five of nine films with much La or Zr, and only 0.4 to 0.6 of the four highest measured constants, those of Nb₂O₅, SrTa₂O₆, LaLuO₃ and a bismuth borate.", "electronic_dielectric_constant": 4.69, "static_dielectric_constant": 21.5, "mean_born_charges_e": {"Hf": 5.16, "Nb": 5.83, "O": -2.51}}, "run_times": ["r²SCAN+rVV10 relaxation, perturbation theory with a field and Allen–Feldman sums in our DFT code (100 atoms): 776 s on 16 vCPUs (AMD EPYC)."]}